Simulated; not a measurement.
{"series": "Competing phases: rutile TiO₂ with n times 2 In for Ti and 1 O vacancy, in the lowest arrangement found, stress-free", "what_changes": "the share", "about": "These values are gathered from the members' own records, and the series may have further members that aren't given here. A pair of members is compared in the methods that have both. The methods disagree on it if two put it in opposite orders, each by more than any stated margin, and it's otherwise too close to tell if one is within that margin. Signs are counted likewise. A percentage is null where the mean size is within the margin. Agreement between methods doesn't show that they're right.", "quantities": [{"quantity": "the anatase phase's energy over the rutile one's, in meV per formula unit", "methods_and_checks": [{"for": ["n = 0"], "about": "DFT in VASP at 0 K, in small ordered cells, from structures that the learned potential PET-MAD proposed. Each functional has its own relaxations, but for HSE06, which is on the r²SCAN+rVV10 structures. Of the checks against measurements that bear on such cells, r²SCAN+rVV10 passed none and missed 1, as the members' records say. Every method here puts undoped anatase, brookite and α-PbO₂-type TiO₂ below rutile, though all three are measured to lie above it."}, {"for": ["n = 1 in 24 formula units, Ti₂₂In₂O₄₇", "n = 1 in 16 formula units, Ti₁₄In₂O₃₁", "n = 1 in 12 formula units, Ti₁₀In₂O₂₃", "n = 1 in 8 formula units, Ti₆In₂O₁₅", "n = 2 in 8 formula units, Ti₄In₄O₁₄"], "about": "DFT in VASP at 0 K, in small ordered cells, from structures that the learned potential PET-MAD proposed. Each functional has its own relaxations, but for HSE06, which is on the r²SCAN+rVV10 structures. Of the checks against measurements that bear on such cells, r²SCAN+rVV10 passed none and missed 1, as the members' records say. A doped cell is one arrangement in one shape of cell, either of which can decide the sign of a change. Every method here puts undoped anatase, brookite and α-PbO₂-type TiO₂ below rutile, though all three are measured to lie above it."}], "members": [{"member": "n = 0", "r²SCAN+rVV10": -4.3, "PBEsol": -62.8, "LDA": -34.6, "HSE06": -91.3}, {"member": "n = 1 in 24 formula units, Ti₂₂In₂O₄₇", "note": "As the cell repeats, its added In atoms form endless rows of sites under 4.7 Å apart. ", "r²SCAN+rVV10": 11.5, "PBEsol": -44.2, "LDA": -19.7, "HSE06": -72.5}, {"member": "n = 1 in 16 formula units, Ti₁₄In₂O₃₁", "note": "As the cell repeats, its added In atoms form endless rows of sites under 4.7 Å apart. ", "r²SCAN+rVV10": 26.3, "PBEsol": -30.3, "LDA": -6.0, "HSE06": -58.3}, {"member": "n = 1 in 12 formula units, Ti₁₀In₂O₂₃", "note": "As the cell repeats, its added In atoms form endless sheets of sites under 4.7 Å apart. The anatase cell ends in another form in PBEsol than in r²SCAN+rVV10 and the LDA, so their values are for different structures, in which some distances differ by about 1.6 Å or more, even at one volume. HSE06's energy for the anatase cell isn't for the form that r²SCAN+rVV10 kept, but for another of that functional's relaxed forms, which HSE06 puts 14 meV per formula unit lower.", "r²SCAN+rVV10": 21.9, "PBEsol": -33.6, "LDA": -9.6, "HSE06": -69.4}, {"member": "n = 1 in 8 formula units, Ti₆In₂O₁₅", "note": "As the cell repeats, its added In atoms form endless sheets of sites under 4.7 Å apart. The anatase cell ends in another form in PBEsol than in r²SCAN+rVV10 and the LDA, so their values are for different structures, in which some distances differ by about 1.8 Å or more, even at one volume. From some starts the learned potential relaxed the anatase cell into another structure, which it put about 73 meV per formula unit lower, so that cell is probably only metastable. The anatase cell may be better seen as another phase, since in PBEsol 2 of its Ti's octahedra have twisted into trigonal prisms. The anatase cell is partly rebuilt, since in r²SCAN+rVV10 its framework has 5 bonds that the ideal phase lacks. The anatase cell is partly rebuilt, since in PBEsol its framework has 2 bonds that the ideal phase lacks. The anatase cell is partly rebuilt, since in the LDA its framework has 6 bonds that the ideal phase lacks. The anatase cell is at the edge of what counts as that phase, since in the LDA its bonds or its shape have changed by more than the search itself allowed. HSE06's energy for the anatase cell isn't for the form that r²SCAN+rVV10 kept, but for another of that functional's relaxed forms, which HSE06 puts 4 meV per formula unit lower.", "r²SCAN+rVV10": -7.2, "PBEsol": -12.6, "LDA": -5.5, "HSE06": 10.0}, {"member": "n = 2 in 8 formula units, Ti₄In₄O₁₄", "note": "As the cell repeats, its added In atoms form an endless network of sites under 4.7 Å apart. From some starts the learned potential relaxed the rutile cell into another structure, which it put about 250 meV per formula unit lower, so that cell is probably only metastable. The anatase cell is partly rebuilt, since its framework has 4 bonds that the ideal phase lacks.", "r²SCAN+rVV10": -277.1, "PBEsol": -279.2, "LDA": -261.6, "HSE06": -328.5}], "agreement": {"margin": 1.5, "all methods": {"on_each_member's_sign": {"agree": 2, "disagree": 4}, "on_each_pair's_order": {"agree": 11, "disagree": 4}}, "PBEsol against r²SCAN+rVV10": {"on_each_member's_sign": {"agree": 3, "disagree": 3}, "on_each_pair's_order": {"agree": 11, "disagree": 4}, "mean_difference": -39.0, "mean_absolute_difference_as_percent_of_the_mean_size": 67.1, "mean_absolute_difference_in_changes_between_members_as_percent_of_their_mean_size": 26.9}, "LDA against r²SCAN+rVV10": {"on_each_member's_sign": {"agree": 3, "disagree": 3}, "on_each_pair's_order": {"agree": 11, "disagree": 3, "too_close_to_tell": 1}, "mean_difference": -18.0, "mean_absolute_difference_as_percent_of_the_mean_size": 40.9, "mean_absolute_difference_in_changes_between_members_as_percent_of_their_mean_size": 21.0}, "HSE06 against r²SCAN+rVV10": {"on_each_member's_sign": {"agree": 2, "disagree": 4}, "on_each_pair's_order": {"agree": 11, "disagree": 4}, "mean_difference": -63.5, "mean_absolute_difference_as_percent_of_the_mean_size": 119.3, "mean_absolute_difference_in_changes_between_members_as_percent_of_their_mean_size": 40.1}}}, {"quantity": "the brookite phase's energy over the rutile one's, in meV per formula unit", "methods_and_checks": [{"for": ["n = 0"], "about": "DFT in VASP at 0 K, in small ordered cells, from structures that the learned potential PET-MAD proposed. Each functional has its own relaxations, but for HSE06, which is on the r²SCAN+rVV10 structures. Of the checks against measurements that bear on such cells, r²SCAN+rVV10 passed none and missed 1, as the members' records say. Every method here puts undoped anatase, brookite and α-PbO₂-type TiO₂ below rutile, though all three are measured to lie above it."}, {"for": ["n = 1 in 16 formula units, Ti₁₄In₂O₃₁", "n = 1 in 8 formula units, Ti₆In₂O₁₅", "n = 2 in 8 formula units, Ti₄In₄O₁₄"], "about": "DFT in VASP at 0 K, in small ordered cells, from structures that the learned potential PET-MAD proposed. Each functional has its own relaxations, but for HSE06, which is on the r²SCAN+rVV10 structures. Of the checks against measurements that bear on such cells, r²SCAN+rVV10 passed none and missed 1, as the members' records say. A doped cell is one arrangement in one shape of cell, either of which can decide the sign of a change. Every method here puts undoped anatase, brookite and α-PbO₂-type TiO₂ below rutile, though all three are measured to lie above it."}], "members": [{"member": "n = 0", "r²SCAN+rVV10": -15.7, "PBEsol": -41.3, "LDA": -31.4, "HSE06": -40.8}, {"member": "n = 1 in 16 formula units, Ti₁₄In₂O₃₁", "note": "As the cell repeats, its added In atoms form endless rows of sites under 4.7 Å apart. ", "r²SCAN+rVV10": -6.7, "PBEsol": -30.1, "LDA": -22.9, "HSE06": -35.5}, {"member": "n = 1 in 8 formula units, Ti₆In₂O₁₅", "note": "As the cell repeats, its added In atoms form endless sheets of sites under 4.7 Å apart. The brookite cell ends in another form in PBEsol than in r²SCAN+rVV10 and the LDA, so their values are for different structures, in which some distances differ by about 1.5 Å or more, even at one volume. The functionals end in different forms of the brookite cell, whose framework's bonds number 45 in r²SCAN+rVV10, 42 in PBEsol and 45 in the LDA. HSE06's energy for the brookite cell isn't for the form that r²SCAN+rVV10 kept, but for another of that functional's relaxed forms, which HSE06 puts 56 meV per formula unit lower. ", "r²SCAN+rVV10": 32.1, "PBEsol": -7.9, "LDA": 7.8, "HSE06": -46.5}, {"member": "n = 2 in 8 formula units, Ti₄In₄O₁₄", "note": "As the cell repeats, its added In atoms form an endless network of sites under 4.7 Å apart. From some starts the learned potential relaxed the rutile cell into another structure, which it put about 250 meV per formula unit lower, so that cell is probably only metastable. From some starts the learned potential relaxed the brookite cell into another structure, which it put about 52 meV per formula unit lower, so that cell is probably only metastable. The brookite cell is partly rebuilt, since its framework has 6 bonds that the ideal phase lacks. The brookite cell is at the edge of what counts as that phase, since in r²SCAN+rVV10, PBEsol and the LDA its bonds or its shape have changed by more than the search itself allowed.", "r²SCAN+rVV10": -162.8, "PBEsol": -158.6, "LDA": -163.1, "HSE06": -168.3}], "agreement": {"margin": 1.5, "all methods": {"on_each_member's_sign": {"agree": 3, "disagree": 1}, "on_each_pair's_order": {"agree": 4, "disagree": 2}}, "PBEsol against r²SCAN+rVV10": {"on_each_member's_sign": {"agree": 3, "disagree": 1}, "on_each_pair's_order": {"agree": 6, "disagree": 0}, "mean_difference": -21.2, "mean_absolute_difference_as_percent_of_the_mean_size": 42.9, "mean_absolute_difference_in_changes_between_members_as_percent_of_their_mean_size": 22.7}, "LDA against r²SCAN+rVV10": {"on_each_member's_sign": {"agree": 4, "disagree": 0}, "on_each_pair's_order": {"agree": 6, "disagree": 0}, "mean_difference": -14.1, "mean_absolute_difference_as_percent_of_the_mean_size": 26.0, "mean_absolute_difference_in_changes_between_members_as_percent_of_their_mean_size": 12.2}, "HSE06 against r²SCAN+rVV10": {"on_each_member's_sign": {"agree": 3, "disagree": 1}, "on_each_pair's_order": {"agree": 4, "disagree": 2}, "mean_difference": -34.5, "mean_absolute_difference_as_percent_of_the_mean_size": 63.5, "mean_absolute_difference_in_changes_between_members_as_percent_of_their_mean_size": 37.6}}}, {"quantity": "the α-PbO₂-type phase's energy over the rutile one's, in meV per formula unit", "methods_and_checks": [{"for": ["n = 0"], "about": "DFT in VASP at 0 K, in small ordered cells, from structures that the learned potential PET-MAD proposed. Each functional has its own relaxations, but for HSE06, which is on the r²SCAN+rVV10 structures. Of the checks against measurements that bear on such cells, r²SCAN+rVV10 passed none and missed 1, as the members' records say. Every method here puts undoped anatase, brookite and α-PbO₂-type TiO₂ below rutile, though all three are measured to lie above it."}, {"for": ["n = 1 in 16 formula units, Ti₁₄In₂O₃₁", "n = 1 in 12 formula units, Ti₁₀In₂O₂₃", "n = 1 in 8 formula units, Ti₆In₂O₁₅", "n = 2 in 8 formula units, Ti₄In₄O₁₄"], "about": "DFT in VASP at 0 K, in small ordered cells, from structures that the learned potential PET-MAD proposed. Each functional has its own relaxations, but for HSE06, which is on the r²SCAN+rVV10 structures. Of the checks against measurements that bear on such cells, r²SCAN+rVV10 passed none and missed 1, as the members' records say. A doped cell is one arrangement in one shape of cell, either of which can decide the sign of a change. Every method here puts undoped anatase, brookite and α-PbO₂-type TiO₂ below rutile, though all three are measured to lie above it."}], "members": [{"member": "n = 0", "r²SCAN+rVV10": -26.6, "PBEsol": -22.4, "LDA": -28.5, "HSE06": -6.2}, {"member": "n = 1 in 16 formula units, Ti₁₄In₂O₃₁", "note": "As the cell repeats, its added In atoms form endless rows of sites under 4.7 Å apart. ", "r²SCAN+rVV10": -3.5, "PBEsol": 0.9, "LDA": -7.2, "HSE06": 15.9}, {"member": "n = 1 in 12 formula units, Ti₁₀In₂O₂₃", "note": "As the cell repeats, its added In atoms form endless sheets of sites under 4.7 Å apart. ", "r²SCAN+rVV10": -30.1, "PBEsol": -23.3, "LDA": -35.9, "HSE06": -8.6}, {"member": "n = 1 in 8 formula units, Ti₆In₂O₁₅", "note": "As the cell repeats, its added In atoms form endless sheets of sites under 4.7 Å apart. The α-PbO₂-type cell is partly rebuilt, since its framework has 3 bonds that the ideal phase lacks.", "r²SCAN+rVV10": 5.4, "PBEsol": 22.2, "LDA": -2.7, "HSE06": 55.0}, {"member": "n = 2 in 8 formula units, Ti₄In₄O₁₄", "note": "As the cell repeats, its added In atoms form an endless network of sites under 4.7 Å apart. From some starts the learned potential relaxed the rutile cell into another structure, which it put about 250 meV per formula unit lower, so that cell is probably only metastable. From some starts the learned potential relaxed the α-PbO₂-type cell into another structure, which it put about 136 meV per formula unit lower, so that cell is probably only metastable.", "PBEsol": -191.5}], "agreement": {"margin": 1.5, "all methods": {"on_each_member's_sign": {"agree": 2, "disagree": 2}, "on_each_pair's_order": {"agree": 5, "disagree": 0, "too_close_to_tell": 1}}, "r²SCAN+rVV10 against PBEsol": {"on_each_member's_sign": {"agree": 3, "disagree": 0, "too_close_to_tell": 1}, "on_each_pair's_order": {"agree": 5, "disagree": 0, "too_close_to_tell": 1}, "mean_difference": -8.05, "mean_absolute_difference_as_percent_of_the_mean_size": 46.8, "mean_absolute_difference_in_changes_between_members_as_percent_of_their_mean_size": 25.2}, "LDA against PBEsol": {"on_each_member's_sign": {"agree": 2, "disagree": 1, "too_close_to_tell": 1}, "on_each_pair's_order": {"agree": 5, "disagree": 0, "too_close_to_tell": 1}, "mean_difference": -12.9, "mean_absolute_difference_as_percent_of_the_mean_size": 75.1, "mean_absolute_difference_in_changes_between_members_as_percent_of_their_mean_size": 38.1}, "HSE06 against PBEsol": {"on_each_member's_sign": {"agree": 3, "disagree": 0, "too_close_to_tell": 1}, "on_each_pair's_order": {"agree": 5, "disagree": 0, "too_close_to_tell": 1}, "mean_difference": 19.7, "mean_absolute_difference_as_percent_of_the_mean_size": 114.4, "mean_absolute_difference_in_changes_between_members_as_percent_of_their_mean_size": 34.7}}}]}